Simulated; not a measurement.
{"formula": "Sn5Sb", "space_group": "P6/mmm", "property": "Mössbauer parameters", "of": {"nucleus": "121Sb"}, "method": {"name": "r²SCAN", "program": "dft", "known_error": "In our tests its isomer shifts missed 16 measured ones by 0.5 mm/s on average, and its quadrupole couplings missed 83 measured ones of various elements, three of them Sb's, by 10% in the median."}, "notes": ["The parameters are for atoms at rest. Velocities are for the γ ray of 37.13 keV. The coupling is eQVzz, for the ground level's tabulated quadrupole moment Q of −543 mb (Stone, IAEA, INDC(NDS)-0833, 2021).", "The isomer shift is against InSb, from the density at the nucleus by a straight line that is fitted to the measured shifts of 16 sites. In our tests that line put InSb itself at +0.47 mm/s, and not at zero. How well it ranks similar crystals hasn't been tested.", "Spin–orbit coupling is left out, which can move the gradients at and beside Sn and Sb. In our tests it moved some heavy elements' by next to nothing, and Bi's in Bi₂Se₃ by over half.", "The remaining notes are on the crystal's structure and ground state.", "r²SCAN puts grey tin, the reference for Sn, about 0.1 eV per atom too far below white tin, the metal (against the real difference in Mehl et al., arXiv:2010.07168). So a metal's formation energy can be about 0.1 eV too high for each Sn atom, as our fit to measured intermetallics also finds, with a wide scatter. That changes its energy above the hull only where elemental Sn is a competing phase."], "values": {"sites": {"Sb": {"isomer_shift_mm_per_s": -2.53, "quadrupole_coupling_mm_per_s": 4.89, "Vzz_1e21_V_per_m2": -11.2, "asymmetry": 0, "Vzz_axis": "along c (towards a neighbouring Sn)"}}}, "structure": {"cell": {"a": 5.626, "c": 6.117}, "sites": [["Sn", "1a", 0, 0, 0], ["Sn", "2c", "1/3", "2/3", 0], ["Sn", "2d", "1/3", "2/3", 0.5], ["Sb", "1b", 0, 0, 0.5]], "relaxed_in": "r²SCAN", "starting_structure": "a calculated one from the Alexandria database"}, "ground_state": {"method": "r²SCAN", "program": "dft", "energy_above_hull_meV_per_atom": 143, "magnetic_order": "none"}, "notes_on_the_results": {"notes": ["By Löwdin's projections, Sb's valence shell holds 1.74 s and 3.19 p electrons, of which the p orbital along the axis of Vzz holds 1.14 electrons, and the two across it 1.03 each on average. These counts move charge from anions to cations, so they compare only between sites with like neighbours, and to about 0.03 electron. In our tests an imbalance of under 0.2 electron followed the gradient poorly. In a few test crystals an s electron was worth about −19 mm/s of shift, and a p electron +1."]}, "run_times": {"this_property": ["r²SCAN single point with electric field gradients (6 atoms, 3,150 k-points): 10 s on 16 vCPUs (AMD EPYC).", "r²SCAN single point with electric field gradients (6 atoms, 1,584 k-points): 17 s on 4 vCPUs (AMD EPYC).", "r²SCAN single point (6 atoms, 648 k-points): 15 s on 4 vCPUs (AMD EPYC).", "Together these used 4.8 vCPU-minutes."]}}